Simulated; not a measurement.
{"formula": "CuRu3O12", "space_group": "R3c", "property": "electric field gradients and quadrupole couplings", "method": {"name": "r²SCAN+U (U = 3 eV on Cu)", "program": "dft", "known_error": "In our tests on 74 crystals, none a known magnet or with a U, 83 quadrupole couplings lay typically 10% from the measured ones, but small ones can be far off, and in four salts with nearly degenerate d orbitals Fe's Mössbauer splittings were mostly 1.6 to 3 times too large."}, "notes": ["The gradients are for atoms at rest. Vzz is the tensor's principal value of largest size. A coupling is the size of eQVzz/h, for the isotope's tabulated quadrupole moment Q (Stone, IAEA, INDC(NDS)-0833, 2021). A site's number counts its element's sites in the structure's order.", "The gradients are those of the magnetic state, whose order, uneven filling of the orbitals or slight distortion can give a site a gradient or an asymmetry that the structure's symmetry forbids. Where it makes a site's atoms differ, the largest is given. An NQR line leaves out the hyperfine field of that order, which would split it.", "The remaining notes are on the crystal's structure and ground state.", "r²SCAN+U can choose the wrong magnetic order, or give one to a crystal that really has none."], "caution": "Some of these results are doubtful; see the notes after them.", "structure": {"cell": {"a": 8.625, "c": 27.723}, "sites": [["Cu", "6a", 0, 0, 0], ["Ru", "18b", 0.0219, 0.4065, 0.2537], ["O", "18b", 0.1175, 0.2321, 0.5387], ["O", "18b", 0.1367, 0.3712, 0.8987], ["O", "18b", 0.195, 0.4273, 0.2873], ["O", "18b", 0.2347, 0.4441, 0.6222]], "relaxed_in": "r²SCAN+U (U = 3 eV on Cu)", "starting_structure": "a calculated one from the Alexandria database"}, "values": {"sites": {"Cu": {"Vzz_1e21_V_per_m2": -0.104, "asymmetry": 0.0, "Vzz_axis": "along c", "isotope": "63Cu", "quadrupole_coupling_size_MHz": 0.554, "highest_NQR_line_MHz": 0.277}, "Ru": {"Vzz_1e21_V_per_m2": 6.8, "asymmetry": 0.33, "isotope": "101Ru", "quadrupole_coupling_size_MHz": 75.7, "highest_NQR_line_MHz": 22.2}, "O1": {"Vzz_1e21_V_per_m2": 7.24, "asymmetry": 0.22, "isotope": "17O", "quadrupole_coupling_size_MHz": 4.48, "highest_NQR_line_MHz": 1.33}, "O2": {"Vzz_1e21_V_per_m2": 5.68, "asymmetry": 0.94, "isotope": "17O", "quadrupole_coupling_size_MHz": 3.51, "highest_NQR_line_MHz": 0.939}, "O3": {"Vzz_1e21_V_per_m2": 6.1, "asymmetry": 0.77, "isotope": "17O", "quadrupole_coupling_size_MHz": 3.78, "highest_NQR_line_MHz": 1.04}, "O4": {"Vzz_1e21_V_per_m2": 7.42, "asymmetry": 0.31, "isotope": "17O", "quadrupole_coupling_size_MHz": 4.59, "highest_NQR_line_MHz": 1.35}}}, "ground_state": {"method": "r²SCAN+U", "program": "dft", "energy_above_hull_meV_per_atom": 63, "magnetic_order": "ferromagnetic", "kind_of_order_is_decided_in_this_method": false}, "notes_on_the_results": {"notes": ["By Löwdin's projections, Cu's d orbitals hold 9.51 electrons, and dxy + dx²−y² − (dxz + dyz)/2 − dz² is −0.01, with z along the axis of Vzz. These counts move charge from anions to cations, so they compare only between sites with like neighbours, and to about 0.03 electron. A positive imbalance makes Vzz more positive, but uneven p orbitals, which aren't counted, often outweigh it.", "Where the asymmetry is near 1, Vzz's sign and axis say little.", "The remaining notes are on the crystal's structure and ground state.", "The magnetic order is undecided, since a rougher run with opposed spins, which are slight within the atomic spheres, ended near or below parallel spins and wasn't followed up.", "Where a spin is spread over several atoms, as here, the gap in r²SCAN+U was mostly from a tenth to nearly all of HSE06's in our tests."]}, "run_times": {"this_property": ["r²SCAN+U single point with electric field gradients, 2 runs (32 atoms, spin-polarised): 83 s (108 k-points) and 91 s (196 k-points) on 16 vCPUs (AMD EPYC).", "r²SCAN+U single point (32 atoms, 196 k-points, spin-polarised): 1.9 min on 16 vCPUs (AMD EPYC).", "Together these used 77 vCPU-minutes."]}}